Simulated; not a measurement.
{"formula": "GaAl2Sb3", "space_group": "Cc", "property": "point defect", "of": {"defect": "Si on Al's site", "site": ["Al", "4a", -0.0003, 0.2496, 0.5]}, "method": {"name": "r²SCAN+rVV10 supercell at one k-point, searched from several starting structures in PBEsol, corrected for its size, and set against HSE06's band edges", "program": "VASP 6.6.1, with our DFT code for the band edges and the permittivity, and pydefect 0.10.1 for the correction", "known_error": "Twenty donors' levels were 0.15 eV from measured ones on average, but the seven deeper than 0.1 eV were 0.4 off and the worst 1.4; formation energies were 0.5 eV off for Schottky and Frenkel pairs, nearly all in halides, and a like calculation of neutral oxygen vacancies was 0.8 eV off."}, "notes": ["Charges from +1 to −3 were calculated, in a supercell of 48 atoms whose images lie 11.5 Å apart. There, at one mean-value k-point, away from Γ, VASP relaxed 19 defect structures with PBEsol, and then, with r²SCAN+rVV10, the best at each charge that the defect held. A relaxation stops, often at its first step in the second functional, once it is predicted to gain under 4 meV more in the first or 8 meV in the second, and that gain is counted. One that runs out of steps may have up to 50 meV left. The size correction (after Kumagai and Oba) uses a static permittivity of 12.7 to 12.8 by axis. Of two sites it is on the one that is lowest at a charge of +1, by 0.00 eV in PBEsol. Its other charges were started only there, and on another site its levels may differ.", "The remaining notes are on the crystal's structure and ground state.", "The gap in r²SCAN+rVV10 is typically 20 to 30% too narrow, by our tests.", "With spin–orbit coupling a gap in r²SCAN+rVV10 is usually too narrow, so it needn't be nearer the real one than the gap without."], "caution": "Some of these results are doubtful; see the notes after them.", "values": {"host_band_gap_eV": 1.58, "stable_charges": null, "transition_levels": [{"charges": "+1/-1", "above_valence_band_eV": null, "below_conduction_band_eV": null}], "formation_energy_with_fermi_level_at_valence_band_top_eV": {"+1": 0.12, "0": 1.61, "-1": 2.83, "-2": 4.84}, "formation_energy_with_fermi_level_in_mid_gap_eV": 0.91, "growth_for_these_energies": {"favours_the_defect": "most", "chemical_potentials_from_elements_at_0_K_eV": {"Si": 0.0, "Al": -0.47}, "in_equilibrium_with": ["elemental Sb", "elemental Si", "solid GaSb from the Materials Project"]}, "capture_of_a_carrier": {"charge_before": -1, "captures": "hole", "zero_phonon_line_eV": 1.22, "relaxation_energy_eV": null, "mean_phonon_energy_meV": null, "huang_rhys_factor": null, "classical_barrier_to_nonradiative_capture_eV": null, "emission_peak_if_radiative_eV": null, "emission_width_at_300_K_eV": null}}, "structure": {"cell": {"a": 7.518, "b": 13.024, "c": 7.519, "beta": 109.38}, "sites": [["Ga", "4a", 0, 0.0828, 0], ["Al", "4a", -0.0003, 0.2496, 0.5], ["Al", "4a", 0.0005, 0.4165, 1.0003], ["Sb", "4a", 0.1244, 0.0826, 0.3736], ["Sb", "4a", 0.1244, 0.2489, 0.8752], ["Sb", "4a", 0.1266, 0.4166, 0.3756]], "relaxed_in": "r²SCAN+rVV10", "starting_structure": "a calculated one from the Alexandria database"}, "ground_state": {"method": "r²SCAN+rVV10", "program": "our DFT code", "energy_above_hull_meV_per_atom": 3, "magnetic_order": "none"}, "notes_on_the_results": {"notes": ["Aligned by the mean electrostatic potential, HSE06's valence-band top lies 0.18 eV below r²SCAN+rVV10's, and its conduction-band bottom 0.15 eV above r²SCAN+rVV10's, whose gap is 1.25 eV with the supercell's settings. These values leave out spin–orbit coupling, which narrows the ground state's gap by 0.21 eV. Unless it is said below, a deep level stays put while those edges move, so its depth changes by that edge's shift.", "At a charge of +1, it has 4 Sb at 2.62 Å, where Al had 4 Sb at 2.66 Å. At a charge of −1, it has 3 Sb at 2.65 Å and 2 Al at 2.93 to 3.10 Å, where Al had 4 Sb at 2.66 Å (of which 1 Sb is now 4.05 Å away), and lies 1.7 Å off the site.", "These energies put the crystal 3 meV per atom above its competing phases of other formulas, which is within the functional's error, so it is taken as level with them, which narrows the chemical potentials' range or fixes them.", "At a charge of −1 the defect can capture a hole from the valence-band top, which frees 1.22 eV. The energy that the atoms then give to phonons is uncertain, since before they move the captured carrier may lie partly in a band, so it isn't given, and nor is what follows from it. Any error in HSE06's gap passes into these energies. This capture is at the level (0/−1), 1.22 eV above the valence-band top and 0.36 eV below the conduction-band bottom. That isn't among the levels above, since the state at a charge of 0 seems to miss being stable by 0.13 eV (which isn't settled) where it comes nearest. In that state, with one unpaired electron and 42% of the atoms' spin on one Si and one Sb, it has 4 Sb at 2.64 to 2.68 Å, where Al had 4 Sb at 2.66 Å.", "This method gives each carrier all of its band edge's move from r²SCAN to HSE06, or none of it, though a carrier may really take a part. Carriers in a wide orbital are given all of it, which raises the calculated state by 0.1 eV at a charge of 0, 0.1 eV at −2 and 0.3 eV at −3, and may be too much. So the energy at a charge of −3 turns on that, and isn't settled. That leaves the list of stable charges and the level (+1/−1) unsettled.", "These numbers aren't settled, and are only for information. The charges that came out stable are +1 and −1. With the Fermi level at the valence-band top, the formation energy came out at 7.04 eV at a charge of −3. Counted from the valence-band top, the runs put the level (+1/−1) at 1.36 eV.", "At a charge of −2, where it isn't stable, the last carriers may be the band's own, which only so small a cell holds near the defect. Only the nearest neighbours are listed, so longer bonds may be left out."]}, "run_times": {"this_property": ["Our DFT code, r²SCAN single point, 2 runs (12 atoms): 10 s (3×3×3 k-mesh) and 43 s (5×5×5 k-mesh) on 4 vCPUs.", "Our DFT code, r²SCAN single point with band energies (12 atoms, 3×3×3 k-mesh, bands at 76 k-points): 12 s on 16 vCPUs (Intel Xeon).", "Our DFT code, r²SCAN single point with band energies, 4 runs (12 atoms): from 11 s (3×3×3 k-mesh, bands at 9 k-points) to 20 s (4×4×4 k-mesh, bands at 4 k-points) on 4 vCPUs (AMD EPYC), summing to 67 s.", "Our DFT code, HSE06 single point with band energies (12 atoms, 36 k-points, bands at 2 k-points): 2.2 min on 16 vCPUs (AMD EPYC).", "Our DFT code, r²SCAN DFPT Γ-point phonons, permittivity and Born charges with their ground state (12 atoms, 4×4×4 k-mesh, 6×6×6 k-mesh for the density and further k-points of its own for the field's response): 4.3 min on 16 vCPUs (AMD EPYC).", "pydefect, finite-size charge corrections, 21 runs: 2 to 3 s each on 4 vCPUs, summing to 47 s.", "Its runs, timed or not, include those on the perfect crystal, and any on an element, but not those behind its hull of competing phases."]}}